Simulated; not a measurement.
{"reaction": "Sn(NiPr2)4 → Sn(NHiPr)(NiPr2)3 + propene", "what": "Loss of an alkene from NiPr2 in tetrakis(diisopropylamido)tin, in the gas", "ligands": {"NiPr2": "diisopropylamido", "NHiPr": "isopropylamido"}, "about": "Each species is calculated as one uncharged molecule in vacuum, in its lowest form found, whatever its form in a real solid, liquid or vapour. Molecules are chosen to fill series, and some have never been made.", "series": ["Loss of an alkene from NiPr2 in M(NiPr2)4, in the gas", "Loss of an alkene from X in SnX4, in the gas", "Loss of an alkene from NiPr2 in Sn(NiPr2)Z3, in the gas"], "method": {"program": "The DFT code, in Gaussian basis sets, with all electrons and scalar relativity (X2C).", "structures": "Shapes, conformers and spins were searched with the learned potential OrbMol-v2. The lowest few of each spin were then relaxed in PBE0-D3(BJ), which also gave the harmonic vibrations. That used x2c-TZVPPall on C and H, and the energies' basis on other atoms.", "energies": "Single points on those structures, each with a search for lower electronic states, in x2c-TZVPPall (quadruple zeta from K on) with added diffuse functions, and with no counterpoise correction. Open shells are unrestricted, and so is a singlet where that lowers it. Each species has the spin that is lowest in ωB97M-V, which is the main method. ωB97M(2) is a double hybrid.", "thermal_terms": "An ideal gas at 1 bar, of rigid rotors with PBE0-D3(BJ)'s unscaled harmonic vibrations. The entropy of modes under about 100 cm⁻¹ is damped by Grimme's formula. Only one conformer counts, so entropies and free energies of floppy molecules are rough. All the methods share these terms, and the spin–orbit shift.", "charges_and_bond_orders": "Intrinsic charges and spin populations come from the DFT code's own form of intrinsic atomic orbitals, and bond orders are Wiberg–Mayer indices in similar orbitals.", "spin_orbit_coupling": "Its shift is that of self-consistent two-component PBE0, in a triple-zeta basis with spin–orbit core potentials on heavy atoms. A light degenerate radical has its first-order lowering instead, and a free F, Cl or Br atom has its hydride's shift plus that lowering (an atom's from the DFT code's built-in PBE atom)."}, "check_against_measurements": "This kind of step is unchecked, as the check had no such case. On 16 measured enthalpies of reductive elimination (of H2, CH4, SiH4 or a halogen, mostly from groups 13 and 14), ωB97M-V is off by a mean of 11 kJ/mol (3.7%), and passes the marks that were set beforehand.", "check_of_the_search": "Of 139 random reactions that were searched again, with 2.5 times the effort and other random starts, 0 of 263 species and 2 of 32 saddles came out over 4 kJ/mol lower. The largest fall in a barrier was 41 kJ/mol (13%). The reaction enthalpies moved by a mean of 0.1 kJ/mol (0.04%). That leaves out 1 whose repeat hadn't ended.", "products_less_reactants": {"enthalpy_at_298_K_kJ_per_mol": {"ωB97M-V": 28.2, "PBE0-D3(BJ)": 33.6, "r²SCAN-D4": 24.0, "ωB97M(2)": 27.7}, "agreement": "The 4 values agree on its sign. They span 10 kJ/mol, or 34% of ωB97M-V's.", "its_parts_kJ_per_mol": {"ωB97M-V electronic energy": 41.4, "spin–orbit shift": 0.0, "PBE0-D3(BJ) zero-point energy": -17.6, "heating to 298 K": 4.4}, "PBE0-D3(BJ)_entropy_at_298_K_J_per_mol_K": 213, "ωB97M-V_Gibbs_energy_at_1_bar_kJ_per_mol": {"298 K": -35, "500 K": -78, "700 K": -120}, "D3(BJ)_dispersion's_part_of_PBE0's_value_kJ_per_mol": 37.5}, "barrier": {"path": "One step, in the reactant's spin, in which a hydrogen moves from the alkyl group's second carbon to the ligand's donor atom, whose bond to that group breaks. No other mechanism was searched, and one may be faster.", "search": "It's the lowest found in 48 tries with the learned potential OrbMol-v2, refined in PBE0-D3(BJ). Only the potential's own saddle, which lies close by, was followed downhill to both sides.", "check_against_measurements": "This kind of step is unchecked, as the check had no such case. A check on 9 measured activation energies (of β-hydride elimination from alkyls of B, Al and Ga, and of the decay of SiH4, Si2H6 and GeH4) missed its marks, as only 5 gave a saddle in PBE0. With ωB97M-V added for such saddles, 9 of the same cases give one, and ωB97M-V is off by a mean of 10 kJ/mol (6.3%), and most on Si2H6, whose saddle lies under its products. Its changes between like molecules are 83% off, and too few are clear for a verdict.", "from_the_separate_reactants_to_the_saddle_without_tunnelling": {"enthalpy_at_298_K_kJ_per_mol": {"ωB97M-V": 260.1, "PBE0-D3(BJ)": 251.3, "r²SCAN-D4": 244.4, "ωB97M(2)": 260.6}, "agreement": "The 4 values agree on its sign. They span 16 kJ/mol, or 6% of ωB97M-V's.", "its_parts_kJ_per_mol": {"ωB97M-V electronic energy": 276.0, "spin–orbit shift": 0.0, "PBE0-D3(BJ) zero-point energy": -15.4, "heating to 298 K": -0.4}, "PBE0-D3(BJ)_entropy_at_298_K_J_per_mol_K": -3, "ωB97M-V_Gibbs_energy_at_1_bar_kJ_per_mol": {"298 K": 261, "500 K": 261, "700 K": 262}, "D3(BJ)_dispersion's_part_of_PBE0's_value_kJ_per_mol": -2.4}, "saddle_in_PBE0-D3(BJ)": {"imaginary_wavenumber_cm⁻¹": 1078, "breaking": [{"bond": "C–H", "length_Å": 1.685, "order": 0.29}, {"bond": "N–C", "length_Å": 1.574, "order": 0.84}], "forming": [{"bond": "N–H", "length_Å": 1.15, "order": 0.57}], "moving_hydrogen's_intrinsic_charge_e": 0.27, "centre's_intrinsic_charge_e": 1.4, "atoms_Å": "Sn 0.000 0.000 0.000; C 0.780 2.010 3.383; C 1.533 1.130 2.436; C 2.873 0.529 2.812; N 0.422 0.062 2.116; C 0.493 -1.201 2.893; C 0.405 -0.961 4.398; C -0.613 -2.174 2.518; H -0.209 0.837 2.687; H 1.048 1.877 4.434; H 0.808 3.069 3.125; H 1.663 1.644 1.484; H 3.599 1.343 2.848; H 2.870 0.062 3.796; H 3.244 -0.205 2.088; H 1.456 -1.668 2.667; H -0.553 -0.506 4.653; H 0.479 -1.923 4.908; H 1.184 -0.308 4.778; H -0.407 -3.146 2.969; H -0.702 -2.325 1.443; H -1.576 -1.839 2.906; C 0.726 3.954 0.102; C 0.001 2.907 -0.738; C -0.411 3.503 -2.082; N 0.746 1.659 -0.892; C 2.014 1.761 -1.605; C 2.003 0.990 -2.916; C 3.215 1.395 -0.745; H 0.113 4.853 0.195; H 0.932 3.585 1.105; H 1.671 4.252 -0.359; H -0.917 2.649 -0.201; H 0.457 3.848 -2.647; H -1.064 4.366 -1.933; H -0.942 2.773 -2.692; H 2.134 2.818 -1.861; H 1.174 1.320 -3.544; H 2.935 1.135 -3.468; H 1.878 -0.075 -2.729; H 3.305 2.069 0.106; H 3.128 0.378 -0.357; H 4.141 1.446 -1.322; C -4.076 -0.546 1.078; C -2.772 0.241 1.131; C -2.993 1.623 1.747; N -2.011 0.222 -0.118; C -2.605 0.609 -1.398; C -3.440 -0.484 -2.070; C -3.424 1.899 -1.386; H -3.919 -1.545 0.670; H -4.834 -0.044 0.475; H -4.482 -0.646 2.087; H -2.146 -0.286 1.850; H -3.689 2.234 1.174; H -3.403 1.509 2.754; H -2.049 2.161 1.851; H -1.754 0.801 -2.062; H -4.401 -0.620 -1.574; H -3.643 -0.207 -3.108; H -2.924 -1.441 -2.073; H -2.885 2.728 -0.934; H -4.365 1.767 -0.852; H -3.671 2.176 -2.413; C -1.093 -3.297 -1.022; C 0.113 -2.608 -1.654; C -0.251 -1.912 -2.957; N 0.813 -1.719 -0.733; C 2.085 -2.204 -0.202; C 3.173 -2.293 -1.271; C 1.989 -3.544 0.525; H -1.607 -3.935 -1.745; H -0.785 -3.920 -0.182; H -1.808 -2.560 -0.652; H 0.824 -3.398 -1.918; H -0.854 -2.561 -3.595; H -0.830 -1.003 -2.776; H 0.644 -1.625 -3.506; H 2.417 -1.466 0.537; H 4.119 -2.612 -0.828; H 2.909 -3.025 -2.037; H 3.332 -1.335 -1.762; H 1.729 -4.349 -0.167; H 1.242 -3.525 1.315; H 2.953 -3.800 0.970"}}, "rates": {"method": "Transition-state theory for this one path, with no tunnelling or recrossing. It's capped where the step or its reverse would outrun the collisions of hard spheres 5 Å across. It's the forward rate alone, in the high-pressure limit, so a small molecule at a reactor's pressure can be far slower, and a surface far faster. The rates aren't checked against measurements, and an error of 10 kJ/mol changes one 8-fold at 300 °C. The methods share their entropies, whose error can be tenfold too, and isn't in the spread.", "200 °C": {"log10_of_the_rate_per_s": {"ωB97M-V": -15.9, "PBE0-D3(BJ)": -14.9, "r²SCAN-D4": -14.1, "ωB97M(2)": -15.9}, "spread_across_methods_in_powers_of_ten": 1.8, "in_ωB97M-V": {"set_by": "the saddle", "ΔH_kJ_per_mol": 260, "log10_of_the_prefactor_of_exp(−ΔH/RT)_per_s": 12.9}}, "300 °C": {"log10_of_the_rate_per_s": {"ωB97M-V": -10.7, "PBE0-D3(BJ)": -9.9, "r²SCAN-D4": -9.3, "ωB97M(2)": -10.8}, "spread_across_methods_in_powers_of_ten": 1.5, "in_ωB97M-V": {"set_by": "the saddle", "ΔH_kJ_per_mol": 260, "log10_of_the_prefactor_of_exp(−ΔH/RT)_per_s": 13.0}}, "400 °C": {"log10_of_the_rate_per_s": {"ωB97M-V": -7.2, "PBE0-D3(BJ)": -6.5, "r²SCAN-D4": -5.9, "ωB97M(2)": -7.2}, "spread_across_methods_in_powers_of_ten": 1.3, "in_ωB97M-V": {"set_by": "the saddle", "ΔH_kJ_per_mol": 260, "log10_of_the_prefactor_of_exp(−ΔH/RT)_per_s": 13.0}}}, "species": [{"species": "Sn(NiPr2)4", "name": "tetrakis(diisopropylamido)tin", "formula": "C24H56N4Sn", "spin": "singlet", "starts_relaxed": {"by the learned potential": 104, "by DFT, until clearly higher": 2}, "in_PBE0-D3(BJ)": {"bonds_to_the_centre": [{"ligand": "NiPr2", "count": 2, "distances_Å": {"Sn–N": 2.05}, "bond_order": 0.78, "relaxed_force_constant_N_per_m": 241, "ligand's_intrinsic_charge_e": -0.36}, {"ligand": "NiPr2", "count": 2, "distances_Å": {"Sn–N": 2.038}, "bond_order": 0.79, "relaxed_force_constant_N_per_m": 269, "ligand's_intrinsic_charge_e": -0.35}], "angles_degrees": {"N–Sn–N": [103, 106, 108, 109, 112, 119]}, "centre's_charge_e": {"intrinsic": 1.41, "Bader": 2.17}, "dipole_moment_D": 0.59, "highest_filled_level_eV": -5.71, "orbital_gap_eV": 5.45, "zero_point_energy_kJ_per_mol": 2053.8, "entropy_at_298_K_J_per_mol_K": 936, "strongest_harmonic_infrared_bands_[cm⁻¹,km/mol]": [[1226, 211], [3046, 205], [3054, 198], [3120, 312], [3131, 212]], "atoms_Å": "Sn 0.000 0.000 0.000; C 0.786 2.064 3.397; C 1.388 1.078 2.396; C 2.766 0.600 2.841; N 0.477 0.005 1.994; C 0.425 -1.197 2.821; C 0.141 -0.911 4.294; C -0.646 -2.166 2.343; H -0.207 2.374 3.068; H 0.691 1.652 4.401; H 1.416 2.956 3.465; H 1.555 1.665 1.489; H 3.427 1.457 2.987; H 2.737 0.048 3.781; H 3.221 -0.046 2.087; H 1.391 -1.728 2.778; H -0.782 -0.336 4.397; H 0.015 -1.857 4.826; H 0.942 -0.364 4.787; H -0.511 -3.133 2.833; H -0.606 -2.342 1.270; H -1.643 -1.808 2.598; C 0.575 4.000 0.049; C -0.060 2.904 -0.805; C -0.423 3.453 -2.183; N 0.742 1.688 -0.869; C 2.018 1.807 -1.562; C 2.035 1.069 -2.894; C 3.198 1.409 -0.688; H -0.074 4.878 0.090; H 0.742 3.655 1.069; H 1.535 4.323 -0.361; H -0.996 2.621 -0.318; H 0.461 3.807 -2.719; H -1.107 4.299 -2.090; H -0.904 2.689 -2.793; H 2.150 2.871 -1.787; H 1.219 1.413 -3.531; H 2.978 1.227 -3.423; H 1.905 0.000 -2.732; H 3.281 2.067 0.177; H 3.089 0.387 -0.321; H 4.136 1.458 -1.246; C -3.968 -0.476 1.278; C -2.721 0.395 1.181; C -3.020 1.815 1.672; N -2.014 0.296 -0.092; C -2.658 0.589 -1.369; C -3.504 -0.551 -1.942; C -3.496 1.867 -1.412; H -3.758 -1.497 0.958; H -4.786 -0.088 0.668; H -4.322 -0.505 2.312; H -2.013 0.009 1.915; H -3.840 2.292 1.138; H -3.293 1.779 2.730; H -2.136 2.449 1.581; H -1.836 0.752 -2.076; H -4.425 -0.691 -1.375; H -3.784 -0.324 -2.974; H -2.963 -1.494 -1.941; H -2.962 2.729 -1.017; H -4.426 1.751 -0.854; H -3.766 2.083 -2.448; C -1.047 -3.323 -1.166; C 0.124 -2.557 -1.778; C -0.292 -1.808 -3.034; N 0.804 -1.692 -0.825; C 2.058 -2.199 -0.271; C 3.178 -2.247 -1.309; C 1.952 -3.567 0.403; H -1.557 -3.933 -1.916; H -0.706 -3.982 -0.368; H -1.777 -2.633 -0.736; H 0.857 -3.306 -2.098; H -0.872 -2.449 -3.701; H -0.913 -0.942 -2.795; H 0.580 -1.445 -3.576; H 2.360 -1.490 0.508; H 4.114 -2.573 -0.849; H 2.943 -2.959 -2.105; H 3.343 -1.275 -1.768; H 1.702 -4.346 -0.322; H 1.199 -3.577 1.188; H 2.911 -3.837 0.849"}}, {"species": "Sn(NHiPr)(NiPr2)3", "name": "tris(diisopropylamido)(isopropylamido)tin", "formula": "C21H50N4Sn", "spin": "singlet", "starts_relaxed": {"by the learned potential": 64, "by DFT, until clearly higher": 1}, "in_PBE0-D3(BJ)": {"bonds_to_the_centre": [{"ligand": "NHiPr", "count": 1, "distances_Å": {"Sn–N": 2.031}, "bond_order": 0.79, "relaxed_force_constant_N_per_m": 247, "ligand's_intrinsic_charge_e": -0.36}, {"ligand": "NiPr2", "count": 3, "distances_Å": {"Sn–N": 2.029}, "bond_order": 0.79, "relaxed_force_constant_N_per_m": 282, "ligand's_intrinsic_charge_e": -0.36}], "angles_degrees": {"N–Sn–N": [102, 107, 113, 114]}, "centre's_charge_e": {"intrinsic": 1.43, "Bader": 2.18}, "dipole_moment_D": 0.68, "highest_filled_level_eV": -5.58, "orbital_gap_eV": 5.34, "zero_point_energy_kJ_per_mol": 1826.9, "entropy_at_298_K_J_per_mol_K": 884, "strongest_harmonic_infrared_bands_[cm⁻¹,km/mol]": [[1228, 158], [1233, 151], [3044, 173], [3051, 202], [3120, 233]], "atoms_Å": "Sn 0.000 0.000 0.000; C -3.818 -1.783 -1.025; C -2.977 -0.724 -0.324; C -3.637 -0.299 0.981; N -1.621 -1.216 -0.139; H -3.369 -2.067 -1.977; H -3.883 -2.681 -0.404; H -4.834 -1.427 -1.207; H -2.920 0.147 -0.985; H -3.728 -1.160 1.650; H -3.040 0.460 1.488; H -4.640 0.103 0.817; H -1.612 -1.956 0.549; C 1.235 2.071 -3.390; C 1.688 1.263 -2.176; C 3.144 0.835 -2.357; N 0.802 0.152 -1.858; C 0.573 -0.822 -2.917; C -0.808 -0.682 -3.549; C 0.807 -2.254 -2.460; H 1.871 2.949 -3.522; H 0.205 2.409 -3.280; H 1.302 1.480 -4.307; H 1.654 1.935 -1.312; H 3.780 1.700 -2.556; H 3.518 0.331 -1.467; H 3.252 0.148 -3.200; H 1.313 -0.616 -3.699; H -0.933 -1.372 -4.388; H -0.969 0.333 -3.913; H -1.576 -0.909 -2.808; H 1.809 -2.372 -2.046; H 0.695 -2.950 -3.295; H 0.077 -2.535 -1.699; C 3.585 -1.432 0.613; C 2.667 -0.415 1.286; C 3.228 -0.029 2.653; N 1.269 -0.827 1.360; C 1.003 -2.065 2.084; C -0.146 -1.911 3.072; C 0.810 -3.293 1.197; H 4.595 -1.029 0.507; H 3.660 -2.347 1.206; H 3.214 -1.695 -0.377; H 2.691 0.490 0.668; H 2.585 0.698 3.149; H 4.225 0.405 2.550; H 3.321 -0.898 3.308; H 1.896 -2.264 2.686; H -1.064 -1.589 2.573; H -0.355 -2.856 3.578; H 0.092 -1.161 3.827; H 0.711 -4.196 1.804; H -0.086 -3.214 0.577; H 1.655 -3.425 0.523; C -0.406 4.014 -0.978; C -1.126 2.718 -0.609; C -2.579 3.036 -0.258; N -0.448 1.939 0.424; C -0.174 2.631 1.675; C -0.546 1.799 2.892; C 1.268 3.117 1.778; H -0.421 4.724 -0.149; H -0.905 4.493 -1.824; H 0.631 3.835 -1.255; H -1.136 2.091 -1.508; H -3.063 3.572 -1.078; H -3.146 2.129 -0.058; H -2.641 3.672 0.628; H -0.816 3.519 1.691; H -0.361 2.354 3.814; H -1.600 1.520 2.865; H 0.050 0.887 2.923; H 1.955 2.270 1.771; H 1.434 3.674 2.704; H 1.526 3.763 0.940"}}, {"species": "propene", "name": "propene", "formula": "C3H6", "smiles": "C=CC", "spin": "singlet"}], "run_times": ["search over shapes, conformers and spins, with the learned potential OrbMol-v2, 3 runs (9 to 85 atoms): 18 to 2,171 s each on 4 vCPUs (AMD EPYC, Intel Xeon).", "PBE0-D3(BJ) relaxations and vibrations, in the DFT code, 2 runs (76 to 85 atoms): 78 to 108 s each on one H200.", "single points in four functionals, with PBE0's charges and bond orders, in the DFT code, 3 runs (76 to 85 atoms): 56 to 80 s each on one H200.", "PBE0-D3(BJ) relaxations and vibrations, in the DFT code (9 atoms): 12 s on 4 vCPUs (AMD EPYC).", "single points in four functionals, with PBE0's charges and bond orders, in the DFT code (9 atoms): 27 s on 4 vCPUs (AMD EPYC).", "PBE0 single points without and with spin–orbit coupling, in the DFT code, 3 runs (76 to 85 atoms): 63 to 72 s each on 32 vCPUs (AMD EPYC).", "PBE0 single points without and with spin–orbit coupling, in the DFT code (9 atoms): 4 s on 4 vCPUs (AMD EPYC).", "search for the saddle point, with the learned potential OrbMol-v2 (85 atoms): 9,923 s on 4 vCPUs (AMD EPYC).", "PBE0-D3(BJ) saddle search and vibrations, in the DFT code (85 atoms): 84 s on one H200."]}